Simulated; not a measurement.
{"material": "amorphous Ga₀.₅Si₀.₅O₁.₀₇N₀.₄₆ on monolayer MoS₂", "family": "amorphous insulators on monolayer channels", "design": {"channel": "MoS2", "host": "Si", "guest": "Ga", "share": 0.5, "nitrogen": 0.3}, "what": "one periodic stack of amorphous Ga₀.₅Si₀.₅O₁.₀₇N₀.₄₆ and monolayer MoS₂, with two interfaces", "formula": "Ga27Mo12H8N25O61S24Si27", "method": "A stack is periodic, with one perfect trigonal prismatic sheet of 12 formula units between the two faces of a film of the insulator. The film was melted and quenched alone by the learned potential PET-MAD, with every mass set to 25 u, and four hydrogens on each face, which extra anions balance (two H₂O in an oxide). Restraints kept it within 21 Å, the anions apart, and each hydrogen on an anion near its face. That potential, with D3's dispersion, laid the sheet on the film and set the stack's height. Then r²SCAN+rVV10 relaxed its atoms for up to about eight steps at Γ, and r²SCAN at one other k-point lined up the sheet and the film's middle by the potentials at their atoms. The insulator's edges are medians over 6 cells of the glass alone, which PET-MAD quenched and r²SCAN relaxed. They are from PBE0 with 1/ε∞ of exact exchange, in one snapshot of PET-MAD's zero-point and 300 K vibrations. The sheet is cut from the 2H crystal, as r²SCAN+rVV10 relaxes that. Its edges are the free sheet's in HSE06, each moved as spin–orbit coupling moves r²SCAN's. The code is our DFT code, but for the crystal, the spin–orbit shifts and the glass's ε∞, which are VASP's.", "check_against_measurements": {"summary": "This method failed its check, against 20 barriers for holes by photoemission on MoS₂ and WS₂ of one or more layers. A change of insulator was 1.31 eV off (root mean square), where 0.5 was allowed and predicting no change gives 1.28. The values were 1.0 eV off, and the worst, one each of TiO₂ and ZnO, 2.5 eV. Three changes of channel on silica were 0.95 eV off, against 0.57. Six conduction edges by internal photoemission were from 0.4 eV too low to 1.4 eV too high. These figures are from before hydrogen was tethered to the anions in the melt. The channel's gap, which the barrier for electrons subtracts, is unchecked, as are the density, the permittivity and the bonds.", "properties": {}}, "caveats": ["The barriers rest on the dipoles of the film's faces, which the potential and the assumed amount of hydrogen set, and the standard errors leave that out. The potential feels no long-range field, and nothing keeps a film unpolarised. So a stack's barriers are for the film's middle, between faces whose own can differ by 2 eV. An insulator that is grown on a sheet may meet it quite differently, and its screening of the sheet's gap isn't included.", "A stack has a gap if r²SCAN gives it over 0.3 eV at its one k-point. The others are averaged in, and the mean is unsound if they are the majority.", "By our own rule, a cell is partly crystallised if its cations' strongest Bragg peak is over half a perfect crystal's. Glassy ones have 0.15 to 0.4 of it, and some lie between.", "The hybrid's gaps of these glasses can miss those of real films by about 2 eV either way. Silica's is 9.9 eV against a measured 8.9 (Afanas'ev and Stesmans, 2000).", "The quick quench leaves defects in some films, such as molecules of water, or silicon with under four anions."], "against_photoemission": "This very pair wasn't compared. In the check's SiO₂ on monolayer MoS₂, the insulator's conduction edge over the channel's valence edge is 1.41 eV above one group's measured value. In the check's SiO₂ on multilayer MoS₂, the insulator's conduction edge over the channel's valence edge is 0.97 eV above one group's measured value. Nitrogen moves the valence edge, and this design may miss by another amount.", "this_stack": {"electron_barrier_ev": 1.58, "hole_barrier_ev": 1.624, "r2scan_gap_at_one_k_point_ev": 1.508}, "mean_of_all_stacks": {"electron_barrier_ev": 1.53, "hole_barrier_ev": 1.676, "percent_with_a_gap": 81.25}, "partly_crystallised": false, "strongest_bragg_peak_of_the_cations": 0.247, "closest_pair_across_without_hydrogen": {"atoms": "S–O", "angstrom": 2.92}, "hydrogens_on_no_anion": 0, "oxygens_with_two_or_more_hydrogens": 0, "silicons_with_under_four_anions": 0, "quench_ps": 13.8, "structure_from_learned_potential": {"lattice_angstrom": [[11.0, 0.0, 0.0], [-5.5, 9.526, 0.0], [0.0, 0.0, 27.243]], "sites_fractional": [["Mo", 0.1692, 0.6618, 0.0546], ["S", 0.8353, 0.3279, 0.9963], ["S", 0.8378, 0.3262, 0.109], ["Mo", 0.3351, 0.9944, 0.0559], ["S", 0.0024, 0.6631, 0.9978], ["S", 0.0011, 0.6596, 0.1119], ["Mo", 0.1686, 0.1609, 0.0552], ["S", 0.8359, 0.8274, 0.9979], ["S", 0.8336, 0.8282, 0.112], ["Mo", 0.3357, 0.495, 0.0542], ["S", 0.0028, 0.1593, 0.997], ["S", 0.0011, 0.1618, 0.1114], ["Mo", 0.502, 0.8276, 0.0544], ["S", 0.1702, 0.4968, 0.997], ["S", 0.1686, 0.4941, 0.111], ["Mo", 0.5021, 0.3287, 0.0549], ["S", 0.1675, 0.9928, 0.9994], ["S", 0.1678, 0.9947, 0.1129], ["Mo", 0.6682, 0.6613, 0.0546], ["S", 0.3354, 0.327, 0.9978], ["S", 0.3356, 0.3294, 0.1118], ["Mo", 0.8348, 0.9938, 0.0544], ["S", 0.5024, 0.6617, 0.9972], ["S", 0.5015, 0.6612, 0.1115], ["Mo", 0.6682, 0.1598, 0.0536], ["S", 0.3361, 0.8302, 0.9982], ["S", 0.3358, 0.8269, 0.1122], ["Mo", 0.8349, 0.4946, 0.0541], ["S", 0.4997, 0.1609, 0.9981], ["S", 0.5045, 0.1631, 0.1119], ["Mo", 0.0007, 0.8273, 0.0558], ["S", 0.6677, 0.4946, 0.9974], ["S", 0.6692, 0.4955, 0.1115], ["Mo", 0.0039, 0.3275, 0.0531], ["S", 0.6681, 0.9931, 0.9969], ["S", 0.6682, 0.9945, 0.1109], ["O", 0.5975, 0.7514, 0.4192], ["N", 0.5337, 0.2598, 0.3515], ["O", 0.0145, 0.3489, 0.2155], ["N", 0.3599, 0.6342, 0.8032], ["O", 0.931, 0.4647, 0.3763], ["O", 0.3842, 0.5862, 0.7035], ["N", 0.7097, 0.5441, 0.2738], ["N", 0.9729, 0.6137, 0.5797], ["Si", 0.2354, 0.8551, 0.7582], ["O", 0.6032, 0.0757, 0.4919], ["O", 0.661, 0.8831, 0.3311], ["Ga", 0.0733, 0.2165, 0.794], ["N", 0.7696, 0.0594, 0.2318], ["O", 0.0904, 0.0348, 0.6969], ["Ga", 0.4261, 0.012, 0.4494], ["O", 0.8434, 0.3887, 0.6474], ["Si", 0.4316, 0.5248, 0.6532], ["N", 0.2965, 0.0797, 0.5281], ["Ga", 0.6448, 0.8171, 0.6478], ["Si", 0.1986, 0.3764, 0.5788], ["O", 0.7489, 0.2826, 0.5605], ["Ga", 0.6886, 0.3605, 0.6053], ["Ga", 0.4401, 0.5448, 0.8521], ["Ga", 0.3296, 0.7215, 0.6758], ["N", 0.537, 0.9991, 0.3994], ["O", 0.8265, 0.0083, 0.4239], ["Si", 0.3189, 0.5094, 0.7593], ["O", 0.9898, 0.8862, 0.3996], ["O", 0.6063, 0.5041, 0.4268], ["O", 0.4229, 0.2214, 0.7418], ["O", 0.8144, 0.3352, 0.2896], ["N", 0.5633, 0.7328, 0.2568], ["Ga", 0.2048, 0.5783, 0.8548], ["Ga", 0.9295, 0.4628, 0.4446], ["Si", 0.3805, 0.2773, 0.7896], ["Si", 0.2758, 0.1691, 0.4801], ["Ga", 0.8207, 0.0271, 0.354], ["N", 0.2903, 0.2978, 0.3303], ["Ga", 0.9989, 0.4725, 0.6061], ["O", 0.0423, 0.3473, 0.5861], ["N", 0.8787, 0.4569, 0.7426], ["Ga", 0.5891, 0.1199, 0.3402], ["O", 0.7271, 0.1778, 0.7163], ["Ga", 0.5078, 0.8225, 0.3801], ["Ga", 0.4072, 0.607, 0.3027], ["O", 0.6027, 0.7081, 0.8412], ["O", 0.2521, 0.7219, 0.7395], ["O", 0.5072, 0.119, 0.8811], ["O", 0.2306, 0.7162, 0.8966], ["Si", 0.719, 0.2407, 0.5037], ["O", 0.1155, 0.3349, 0.3957], ["N", 0.5502, 0.3921, 0.5824], ["O", 0.0379, 0.5342, 0.8241], ["O", 0.8694, 0.8188, 0.7454], ["O", 0.5682, 0.1183, 0.7984], ["Si", 0.4514, 0.2616, 0.6847], ["N", 0.3497, 0.1356, 0.6444], ["N", 0.338, 0.6723, 0.3552], ["Ga", 0.5687, 0.4232, 0.3168], ["Ga", 0.9798, 0.0001, 0.4435], ["O", 0.9271, 0.0815, 0.7539], ["Si", 0.0249, 0.9377, 0.3427], ["Si", 0.9168, 0.6658, 0.5291], ["Ga", 0.061, 0.3037, 0.4664], ["O", 0.503, 0.3155, 0.8307], ["O", 0.6221, 0.3228, 0.6787], ["Ga", 0.8257, 0.2442, 0.2277], ["Ga", 0.7044, 0.7066, 0.2954], ["Ga", 0.546, 0.3169, 0.4221], ["Ga", 0.8518, 0.5115, 0.2584], ["O", 0.2147, 0.0327, 0.894], ["O", 0.0213, 0.8912, 0.8279], ["N", 0.7872, 0.1781, 0.3619], ["N", 0.1145, 0.1587, 0.4729], ["O", 0.7705, 0.6571, 0.5489], ["Ga", 0.6129, 0.9256, 0.2649], ["O", 0.7728, 0.3734, 0.2031], ["Ga", 0.7269, 0.1049, 0.4311], ["O", 0.4957, 0.8454, 0.6533], ["O", 0.2162, 0.2448, 0.5857], ["Si", 0.7704, 0.3315, 0.7018], ["N", 0.7987, 0.9541, 0.6773], ["Si", 0.1059, 0.4632, 0.2561], ["O", 0.9641, 0.2148, 0.8429], ["N", 0.0456, 0.5783, 0.262], ["Ga", 0.3239, 0.1592, 0.3563], ["Ga", 0.2312, 0.545, 0.4024], ["Si", 0.8985, 0.3389, 0.3395], ["O", 0.2443, 0.8292, 0.5736], ["O", 0.1602, 0.3852, 0.7557], ["N", 0.3588, 0.1438, 0.4293], ["O", 0.3906, 0.3325, 0.4942], ["O", 0.8934, 0.8428, 0.308], ["O", 0.2387, 0.4381, 0.5214], ["Si", 0.3882, 0.4772, 0.4948], ["O", 0.4217, 0.3902, 0.6784], ["O", 0.0495, 0.3499, 0.3121], ["N", 0.1363, 0.6345, 0.6532], ["O", 0.3058, 0.5017, 0.6164], ["O", 0.761, 0.3595, 0.8387], ["O", 0.1176, 0.5063, 0.4554], ["Si", 0.2034, 0.002, 0.6697], ["Si", 0.928, 0.9673, 0.7143], ["O", 0.6714, 0.326, 0.4674], ["O", 0.061, 0.7592, 0.7559], ["O", 0.0419, 0.832, 0.521], ["O", 0.9005, 0.5835, 0.4797], ["Si", 0.5262, 0.7829, 0.8117], ["Si", 0.5985, 0.2419, 0.8385], ["Si", 0.1849, 0.0126, 0.8358], ["O", 0.5243, 0.0182, 0.2849], ["O", 0.0952, 0.8643, 0.6379], ["Ga", 0.0492, 0.5979, 0.7171], ["O", 0.3812, 0.5191, 0.4373], ["N", 0.2655, 0.4519, 0.8793], ["Si", 0.135, 0.2716, 0.3435], ["O", 0.5141, 0.5871, 0.5287], ["O", 0.2785, 0.952, 0.7107], ["N", 0.5415, 0.5733, 0.3405], ["O", 0.4122, 0.4391, 0.7808], ["Si", 0.4557, 0.9971, 0.837], ["O", 0.846, 0.6157, 0.811], ["O", 0.1847, 0.988, 0.3304], ["O", 0.0122, 0.0951, 0.3416], ["O", 0.2695, 0.5194, 0.2562], ["O", 0.2784, 0.8616, 0.4772], ["Ga", 0.734, 0.0245, 0.7303], ["N", 0.2889, 0.9403, 0.8127], ["O", 0.6012, 0.8739, 0.764], ["Si", 0.5422, 0.5928, 0.4034], ["O", 0.4963, 0.8804, 0.8494], ["N", 0.5889, 0.6366, 0.6263], ["N", 0.2142, 0.1625, 0.8061], ["Si", 0.2168, 0.9011, 0.5245], ["Si", 0.1123, 0.743, 0.6104], ["Si", 0.883, 0.4866, 0.8063], ["N", 0.8701, 0.2704, 0.4711], ["Si", 0.611, 0.5672, 0.5706], ["Ga", 0.3644, 0.2125, 0.5803], ["Si", 0.9366, 0.7698, 0.788], ["H", 0.833, 0.0336, 0.2132], ["H", 0.6739, 0.3409, 0.2], ["H", 0.1094, 0.6747, 0.2761], ["H", 0.5406, 0.6929, 0.2222], ["H", 0.1491, 0.7271, 0.8975], ["H", 0.0211, 0.2631, 0.871], ["H", 0.2503, 0.4174, 0.9145], ["H", 0.3115, 0.0789, 0.9047]]}, "structure_after_r2scan": {"lattice_angstrom": [[11.0, 0.0, 0.0], [-5.5, 9.526, 0.0], [0.0, 0.0, 27.243]], "sites_fractional": [["Mo", 0.1703, 0.5787, 0.0553], ["S", 0.837, 0.2442, 0.9977], ["S", 0.8367, 0.2439, 0.112], ["Mo", 0.3372, 0.9111, 0.0553], ["S", 0.0039, 0.5778, 0.9975], ["S", 0.0025, 0.5777, 0.1124], ["Mo", 0.1703, 0.0779, 0.0546], ["S", 0.8384, 0.7465, 0.9969], ["S", 0.8361, 0.744, 0.1117], ["Mo", 0.3372, 0.412, 0.0545], ["S", 0.0038, 0.0786, 0.9976], ["S", 0.0041, 0.0777, 0.1125], ["Mo", 0.5036, 0.745, 0.0551], ["S", 0.1685, 0.4113, 0.9984], ["S", 0.1715, 0.4119, 0.1124], ["Mo", 0.5034, 0.2447, 0.0539], ["S", 0.1709, 0.9103, 0.9978], ["S", 0.1698, 0.9112, 0.1121], ["Mo", 0.6702, 0.579, 0.0536], ["S", 0.3366, 0.2448, 0.997], ["S", 0.3374, 0.2451, 0.1116], ["Mo", 0.8374, 0.9119, 0.0548], ["S", 0.5028, 0.5793, 0.9968], ["S", 0.5043, 0.5781, 0.1118], ["Mo", 0.6701, 0.0778, 0.055], ["S", 0.3377, 0.7449, 0.998], ["S", 0.3372, 0.7448, 0.1128], ["Mo", 0.8367, 0.4115, 0.0547], ["S", 0.5031, 0.0762, 0.9976], ["S", 0.5041, 0.0796, 0.1123], ["Mo", 0.0034, 0.7443, 0.0547], ["S", 0.6708, 0.4113, 0.9965], ["S", 0.6685, 0.413, 0.1104], ["Mo", 0.0036, 0.2443, 0.0554], ["S", 0.6702, 0.9117, 0.9976], ["S", 0.6707, 0.9116, 0.1125], ["O", 0.5964, 0.7656, 0.4219], ["N", 0.5342, 0.2793, 0.3506], ["O", 0.0196, 0.3558, 0.2175], ["N", 0.3561, 0.6568, 0.8033], ["O", 0.9313, 0.4892, 0.378], ["O", 0.3813, 0.6082, 0.7033], ["N", 0.7206, 0.5656, 0.2714], ["N", 0.969, 0.6313, 0.5822], ["Si", 0.2327, 0.8804, 0.7595], ["O", 0.5958, 0.0875, 0.4906], ["O", 0.6519, 0.8954, 0.3322], ["Ga", 0.0715, 0.2401, 0.7937], ["N", 0.8039, 0.0791, 0.2603], ["O", 0.0874, 0.0587, 0.696], ["Ga", 0.4262, 0.0301, 0.4482], ["O", 0.8403, 0.4003, 0.6466], ["Si", 0.4288, 0.5459, 0.6528], ["N", 0.2919, 0.0958, 0.5277], ["Ga", 0.6424, 0.8386, 0.6473], ["Si", 0.1964, 0.3946, 0.5785], ["O", 0.7436, 0.2962, 0.558], ["Ga", 0.6891, 0.3779, 0.6029], ["Ga", 0.4357, 0.5662, 0.8509], ["Ga", 0.3288, 0.7459, 0.6767], ["N", 0.535, 0.0163, 0.3974], ["O", 0.8269, 0.026, 0.4119], ["Si", 0.3161, 0.5331, 0.759], ["O", 0.0035, 0.9148, 0.3952], ["O", 0.6035, 0.5178, 0.4288], ["O", 0.4219, 0.2467, 0.7415], ["O", 0.8199, 0.3627, 0.2899], ["N", 0.5634, 0.7458, 0.2565], ["Ga", 0.2007, 0.6007, 0.8544], ["Ga", 0.9245, 0.4752, 0.446], ["Si", 0.3789, 0.3014, 0.7892], ["Si", 0.2719, 0.1842, 0.4789], ["Ga", 0.8214, 0.059, 0.3371], ["N", 0.2952, 0.3311, 0.3312], ["Ga", 0.0009, 0.4928, 0.6078], ["O", 0.0404, 0.3663, 0.5861], ["N", 0.8744, 0.4812, 0.7416], ["Ga", 0.5868, 0.1385, 0.3385], ["O", 0.7234, 0.2002, 0.7185], ["Ga", 0.5101, 0.8382, 0.3818], ["Ga", 0.4095, 0.6158, 0.3045], ["O", 0.5976, 0.7319, 0.842], ["O", 0.254, 0.751, 0.7401], ["O", 0.5043, 0.1467, 0.8818], ["O", 0.2149, 0.7336, 0.8971], ["Si", 0.7159, 0.25, 0.5013], ["O", 0.1095, 0.3537, 0.3956], ["N", 0.5495, 0.4115, 0.5831], ["O", 0.0368, 0.5579, 0.821], ["O", 0.8683, 0.8446, 0.7462], ["O", 0.5635, 0.1393, 0.7996], ["Si", 0.4503, 0.2841, 0.684], ["N", 0.3488, 0.1566, 0.6441], ["N", 0.3417, 0.6852, 0.3564], ["Ga", 0.5877, 0.4472, 0.3168], ["Ga", 0.9774, 0.0251, 0.4364], ["O", 0.9267, 0.1075, 0.7533], ["Si", 0.0303, 0.9664, 0.3385], ["Si", 0.9151, 0.6826, 0.5306], ["Ga", 0.0595, 0.3197, 0.4661], ["O", 0.5029, 0.3413, 0.8299], ["O", 0.6207, 0.3451, 0.6784], ["Ga", 0.8347, 0.2516, 0.2354], ["Ga", 0.71, 0.7256, 0.2943], ["Ga", 0.5446, 0.332, 0.4215], ["Ga", 0.8568, 0.5261, 0.2529], ["O", 0.2061, 0.0587, 0.8961], ["O", 0.0171, 0.9162, 0.8291], ["N", 0.7858, 0.2032, 0.3599], ["N", 0.111, 0.1746, 0.4708], ["O", 0.77, 0.677, 0.5499], ["Ga", 0.6086, 0.9343, 0.2675], ["O", 0.7816, 0.37, 0.2015], ["Ga", 0.73, 0.1197, 0.4257], ["O", 0.4952, 0.8691, 0.6547], ["O", 0.213, 0.2626, 0.5867], ["Si", 0.7669, 0.3523, 0.7012], ["N", 0.7939, 0.975, 0.6779], ["Si", 0.111, 0.4807, 0.2549], ["O", 0.9644, 0.2388, 0.8434], ["N", 0.0515, 0.5974, 0.2554], ["Ga", 0.3255, 0.1875, 0.3544], ["Ga", 0.2291, 0.5618, 0.4034], ["Si", 0.9004, 0.3661, 0.3405], ["O", 0.242, 0.847, 0.5743], ["O", 0.1576, 0.4084, 0.755], ["N", 0.3574, 0.1618, 0.4283], ["O", 0.3868, 0.3459, 0.4959], ["O", 0.8954, 0.873, 0.3042], ["O", 0.2387, 0.4548, 0.5214], ["Si", 0.3873, 0.4921, 0.4945], ["O", 0.4195, 0.4125, 0.6786], ["O", 0.052, 0.3778, 0.3128], ["N", 0.1358, 0.6554, 0.6546], ["O", 0.3026, 0.5206, 0.6162], ["O", 0.7593, 0.3835, 0.8383], ["O", 0.1146, 0.5219, 0.4567], ["Si", 0.2018, 0.0255, 0.67], ["Si", 0.9259, 0.992, 0.7141], ["O", 0.6756, 0.3408, 0.4641], ["O", 0.0588, 0.7835, 0.7568], ["O", 0.041, 0.8466, 0.5219], ["O", 0.8976, 0.5947, 0.4828], ["Si", 0.5215, 0.8069, 0.8125], ["Si", 0.5967, 0.266, 0.8385], ["Si", 0.1807, 0.0379, 0.8376], ["O", 0.5363, 0.0478, 0.2798], ["O", 0.0952, 0.8846, 0.6392], ["Ga", 0.0494, 0.6204, 0.7186], ["O", 0.3796, 0.532, 0.437], ["N", 0.2619, 0.4749, 0.8786], ["Si", 0.1369, 0.2974, 0.3431], ["O", 0.5128, 0.6033, 0.5283], ["O", 0.2754, 0.9803, 0.7129], ["N", 0.5548, 0.5935, 0.3409], ["O", 0.4098, 0.4634, 0.7809], ["Si", 0.4502, 0.0213, 0.8391], ["O", 0.8441, 0.6402, 0.8111], ["O", 0.1903, 0.0198, 0.3246], ["O", 0.0183, 0.123, 0.338], ["O", 0.2741, 0.5357, 0.2566], ["O", 0.2784, 0.88, 0.4771], ["Ga", 0.7296, 0.0457, 0.7304], ["N", 0.2834, 0.9644, 0.8146], ["O", 0.5968, 0.8966, 0.7647], ["Si", 0.544, 0.6091, 0.4041], ["O", 0.4887, 0.9026, 0.8504], ["N", 0.5857, 0.6577, 0.6258], ["N", 0.2131, 0.1875, 0.807], ["Si", 0.2159, 0.918, 0.5243], ["Si", 0.1103, 0.7626, 0.6114], ["Si", 0.8798, 0.5105, 0.8052], ["N", 0.8671, 0.279, 0.4699], ["Si", 0.6098, 0.5858, 0.5706], ["Ga", 0.3619, 0.232, 0.579], ["Si", 0.935, 0.7952, 0.7887], ["H", 0.8678, 0.0528, 0.241], ["H", 0.6825, 0.3353, 0.1974], ["H", 0.1144, 0.6963, 0.2676], ["H", 0.5387, 0.7033, 0.2223], ["H", 0.1282, 0.7349, 0.8962], ["H", 0.0219, 0.2813, 0.872], ["H", 0.2486, 0.4458, 0.9144], ["H", 0.3009, 0.121, 0.9072]]}, "definitions": "The barrier for holes is the channel's valence edge less the insulator's, and that for electrons is the insulator's conduction edge less the channel's. By our own rule, the glass's valence edge passes over one filled level for every 20 anions, which in oxides usually puts it 0.2 to 0.7 eV under the highest, and with nitrogen can put it further. Its conduction edge passes over up to as many empty levels that are spread over fewer than ten atoms.", "run_times": ["r²SCAN and HSE06 on the channel in our DFT code, 2 runs (3 to 12 atoms): 8 to 30 s each on 16 vCPUs (AMD EPYC, Intel Xeon).", "melt, quench and vibrations of the glass with PET-MAD, 6 runs (126 atoms): 2,041 to 3,072 s each on 4 vCPUs (AMD EPYC).", "r²SCAN relaxation of the glass in our DFT code, 6 runs (126 atoms): 145 to 223 s each on 16 vCPUs (AMD EPYC).", "levels of the glass in our DFT code, once with HSE06 and twice with dielectric-dependent PBE0, 6 runs (126 atoms): 369 to 1,123 s each on 16 vCPUs (AMD EPYC, Intel Xeon).", "melt and quench of the film with PET-MAD, 16 runs (148 atoms): 1,185 to 3,159 s each on 4 vCPUs (AMD EPYC, Intel Xeon).", "relaxation of the sheet on the film with PET-MAD and D3, 16 runs (184 atoms): 229 to 668 s each on 4 vCPUs (AMD EPYC, Intel Xeon).", "r²SCAN+rVV10 relaxation of the stack in our DFT code, 16 runs (184 atoms): 61 to 153 s each on 16 vCPUs (AMD EPYC)."]}